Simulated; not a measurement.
{"formula": "CuAlTeS", "space_group": "Cc", "property": "self-trapping of a carrier as a small polaron", "of": {"carrier": "hole"}, "method": {"name": "r²SCAN supercell at one k-point, searched from several distortions in PBEsol, with the carrier's self-interaction avoided by taking its energy from an orbital of the distorted, neutral cell and its forces from a run with a twentieth of it", "program": "VASP 6.6.1, with our DFT code for the permittivities", "known_error": "In 34 cases in oxides and halides, of which only three were free holes, it agreed with measurement on whether a carrier traps itself."}, "notes": ["A starting distortion around a single atom was calculated for Cu, Te and S, and for no other element.", "The values leave out spin–orbit coupling.", "The remaining notes are on the crystal's structure and ground state.", "r²SCAN puts Cu's and Ag's filled d levels too high, so such a compound's gap is typically 0.6 to 1.1 eV too narrow, and can close."], "values": {"trapping_energy_eV": 0.0}, "structure": {"cell": {"a": 8.003, "b": 8.001, "c": 6.83, "beta": 124.73}, "sites": [["Cu", "4a", 0, 0.1511, 0], ["Al", "4a", 0.0449, 0.3941, 0.4986], ["Te", "4a", 0.148, 0.121, 0.7497], ["S", "4a", 0.15, 0.3788, 0.249]], "relaxed_in": "r²SCAN", "starting_structure": "a calculated one from the Open Quantum Materials Database"}, "ground_state": {"method": "r²SCAN", "program": "our DFT code", "energy_above_hull_meV_per_atom": 45, "magnetic_order": "none"}, "notes_on_the_results": {"notes": ["The supercell has 48 atoms, and its images lie 10.5 Å apart. In that cell, at one mean-value k-point, away from Γ, VASP relaxed seven starting distortions with PBEsol, in which none bound the hole, and then the likeliest of them with r²SCAN. In r²SCAN, at that k-point, the undistorted cell's highest filled orbital is 65% on Cu, 23% on Te and 11% on S, counting only what lies within spheres about the atoms.", "No self-trapped hole was found. From the likeliest starting structure it spread too far to count as localised in both functionals, even when the forces that it exerts on the atoms were artificially increased. So the trapping energy is given as 0. A large polaron, wider than the cell, isn't ruled out."]}, "run_times": {"this_property": ["Our DFT code, r²SCAN single point (8 atoms, 60 k-points): 6 s on 4 vCPUs (AMD EPYC 9R45).", "Our DFT code, r²SCAN DFPT Γ-point phonons, permittivity and Born charges with their ground state (8 atoms, 80 k-points, 288-point k-mesh for the density and further k-points of its own for the field's response): 86 s on 16 vCPUs (AMD EPYC)."]}}